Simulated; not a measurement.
{"formula": "TaO2", "space_group": "P2_1/c", "property": "orbital make-up of the electronic states", "method": {"name": "r²SCAN, with Löwdin's projections of the states", "program": "our DFT code", "known_error": "In our tests on 61 crystals, our DFT code and VASP agreed within 0.05 eV on a centre and 1 point on a share nine times in ten, but another choice of orbitals often changes a share by 10 to 60% of itself, and typically moves a centre by 0.1 eV, or by 0.3 for an early metal's d and 0.7 for a metal's p."}, "notes": ["Our DFT code projects the states on free atoms' orbitals, made orthogonal by Löwdin's method, and our own script averages over energy, so counts and shares are approximate.", "A shell's centre is the mean energy of the middle 80% of its filled states, over all its element's atoms, and its marks are the means around their 10% and 90% points. Its count includes its share of the bonds, so a formally empty shell has one too.", "What a shell has below the lowest energy that is counted, as in the 2s bands of N, O and F, is left out, so its count can be short.", "Energies are from the valence-band top, and states are counted down to −12 eV. A shell may have gaps between its marks, so its centre is a mean and needn't be a level. Weight in a distant band can pull a mark far out, and the centre too.", "The shares of the highest filled and the lowest empty state are means over any states that are degenerate with them. Those within 0.3 eV can differ, since a flatter band nearby can outweigh that state.", "The rest of the states lies in shells that aren't named, such as most elements' outer s, or in no orbital, as between the atoms. Most metals' empty p shells aren't projected on, so their neighbours' counts and shares take in part of that weight.", "These states are calculated without spin–orbit coupling, which would split Ta 5d."], "caution": "The crystal's structure or ground state is in some doubt; see the notes after the results.", "values": {"filled_shells": {"Ta 5d": {"electrons_per_atom": 2.7, "centre_eV": -5.01, "lower_mark_eV": -8.2, "upper_mark_eV": -0.4}, "O 2p": {"electrons_per_atom": 4.9, "centre_eV": -5.84, "lower_mark_eV": -8.1, "upper_mark_eV": -4.0}}, "shares_within_0.3_eV_of_the_valence_band_top_percent": {"Ta 5d": 85, "O 2p": 12, "the rest": 3}, "shares_within_0.3_eV_of_the_conduction_band_bottom_percent": {"Ta 5d": 86, "O 2p": 10, "the rest": 3}, "shares_of_the_highest_filled_state_percent": {"Ta 5d": 89, "O 2p": 8, "the rest": 4}, "shares_of_the_lowest_empty_state_percent": {"Ta 5d": 87, "O 2p": 9, "the rest": 3}}, "structure": {"cell": {"a": 5.687, "b": 4.851, "c": 5.69, "beta": 116.92}, "sites": [["Ta", "4e", 0.2314, 0.0211, 0.2188], ["O", "4e", 0.126, 0.7295, 0.4047], ["O", "4e", 0.4053, 0.1982, 0.6078]], "relaxed_in": "r²SCAN", "starting_structure": "a calculated one from the Open Quantum Materials Database"}, "ground_state": {"method": "r²SCAN", "program": "our DFT code", "energy_above_hull_meV_per_atom": 40, "magnetic_order": "none"}, "notes_on_the_results": {"notes": ["The remaining notes are on the crystal's structure and ground state.", "In r²SCAN, a gap as narrow as this crystal's is often half the real one, or less."]}, "run_times": {"this_property": ["Our DFT code, r²SCAN single point with density of states (12 atoms, 6×6×6 k-mesh, 1,452-point k-mesh for the density of states): 25 s on 16 vCPUs (AMD EPYC)."]}}